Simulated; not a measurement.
{"material": "amorphous Nb₂Ti₂O₉ on GaN", "family": "amorphous insulators on GaN and silicon carbide", "design": {"channel": "GaN", "host": "Ti", "guest": "Nb", "share": 0.5, "nitrogen": 0}, "what": "one periodic stack of amorphous Nb₂Ti₂O₉ and GaN(0001), with two interfaces", "formula": "Ga120Nb16Ti16H18N120O81", "method": "Quenched from the melt with the learned potential PET-MAD, and partly relaxed in r²SCAN with the channel's inner planes held. The barriers use this stack's line-up, HSE06 edges for the channel, and dielectric-dependent PBE0 edges for the vibrating glass. The channel is two mirrored halves, whose backs are capped with hydrogen and face each other across a gap.", "check_against_measurements": {"summary": "Barriers for holes were compared with 18 photoemission values from three groups, mostly of simple oxides on GaN. A change of insulator within one group's values was 0.63 eV off, against 1.03 eV for predicting no change, but among the metal oxides alone it was hardly better than predicting no change. Barriers for electrons failed the same check (1.6 eV off, no better than no change), and oxynitrides, the interface's own dipole and the other properties are unchecked.", "properties": {"barrier for holes": {"bar": "missed, with an error in a change of 0.63 eV, where 0.5 was allowed and predicting no change gives 1.03", "least_change_taken_as_resolved": "0.65 eV"}}, "failed": {"barrier for electrons": "an error in a change of 1.63 eV, against a bar of 0.50 and 1.60 for predicting no change"}}, "known_limit": "Against 12 measured cases on GaN and SiC, ten of this method's conduction edges were within about 0.8 eV, as often high as low. MgO's was about 3 eV too low, and that of an oxide of Al and Ti 1.5 eV too high. So a change in the barrier for electrons between insulators was no better than predicting none.", "caveats": ["By our own rule, a cell is partly crystallised if its cations' strongest Bragg peak is over half a perfect crystal's. Glassy ones have 0.15 to 0.4 of it, and some lie between.", "The hybrid's gaps of these glasses can miss those of real films by about 2 eV either way. Silica's is 9.9 eV against a measured 8.9 (Afanas'ev and Stesmans, 2000), and MgO's barriers on GaN are 2.3 eV for holes and 0.1 for electrons, against a measured 1.2 and 2.8 (Supardan and colleagues, 2019)."], "against_photoemission": "This very pair wasn't compared. In the check's TiO₂ on GaN, the insulator's conduction edge over the channel's valence edge is 0.53 eV above one group's measured value, and the barrier for holes is 0.34 eV above one group's measured value. This design may miss by another amount.", "quench_ps": 13.8, "partly_crystallised": false, "strongest_bragg_peak_of_the_cations": 0.294, "barriers_ev": {"electrons": 0.705, "holes": 1.301}, "r2scan_gap_at_one_k_point_ev": 2.283, "largest_force_left_ev_angstrom": 0.101, "structure_from_learned_potential": {"lattice_angstrom": [[9.567, 5.524, 0.0], [-9.567, 5.524, 0.0], [0.0, 0.0, 48.802]], "sites_fractional": [["Ga", 0.9976, 0.5001, 0.5749], ["Ga", 0.163, 0.8299, 0.5757], ["Ga", 0.0026, 0.0029, 0.5742], ["Ga", 0.1675, 0.3324, 0.5748], ["Ga", 0.3281, 0.6663, 0.5763], ["Ga", 0.3343, 0.1697, 0.5734], ["Ga", 0.5015, 0.5029, 0.5749], ["Ga", 0.6653, 0.8319, 0.5745], ["Ga", 0.5015, 0.0027, 0.5763], ["Ga", 0.6668, 0.3344, 0.575], ["Ga", 0.8326, 0.667, 0.5751], ["Ga", 0.8335, 0.1709, 0.5744], ["N", 0.1636, 0.6652, 0.5612], ["N", 0.3319, 0.999, 0.5632], ["N", 0.1675, 0.1684, 0.5606], ["N", 0.3336, 0.5015, 0.5628], ["N", 0.4975, 0.8333, 0.5631], ["N", 0.5019, 0.3366, 0.5613], ["N", 0.6671, 0.6667, 0.561], ["N", 0.8331, 0.0021, 0.5627], ["N", 0.6659, 0.1676, 0.5613], ["N", 0.8328, 0.5013, 0.5617], ["N", 0.9984, 0.8338, 0.5622], ["N", 0.0019, 0.3353, 0.5616], ["Ga", 0.1663, 0.6662, 0.5218], ["Ga", 0.3332, 0.9994, 0.5223], ["Ga", 0.1668, 0.1672, 0.5212], ["Ga", 0.3335, 0.5005, 0.5223], ["Ga", 0.4992, 0.8332, 0.5225], ["Ga", 0.5009, 0.3343, 0.5216], ["Ga", 0.6668, 0.6663, 0.5215], ["Ga", 0.8333, 0.0004, 0.522], ["Ga", 0.6663, 0.1668, 0.5217], ["Ga", 0.8333, 0.5001, 0.5218], ["Ga", 0.9998, 0.833, 0.522], ["Ga", 0.0004, 0.3339, 0.5218], ["N", 0.0, 0.5, 0.5086], ["N", 0.1667, 0.8333, 0.5086], ["N", 0.0, 0.0, 0.5086], ["N", 0.1667, 0.3333, 0.5086], ["N", 0.3333, 0.6667, 0.5086], ["N", 0.3333, 0.1667, 0.5086], ["N", 0.5, 0.5, 0.5086], ["N", 0.6667, 0.8333, 0.5086], ["N", 0.5, 0.0, 0.5086], ["N", 0.6667, 0.3333, 0.5086], ["N", 0.8333, 0.6667, 0.5086], ["N", 0.8333, 0.1667, 0.5086], ["Ga", 0.0, 0.5, 0.4685], ["Ga", 0.1667, 0.8333, 0.4685], ["Ga", 0.0, 0.0, 0.4685], ["Ga", 0.1667, 0.3333, 0.4685], ["Ga", 0.3333, 0.6667, 0.4685], ["Ga", 0.3333, 0.1667, 0.4685], ["Ga", 0.5, 0.5, 0.4685], ["Ga", 0.6667, 0.8333, 0.4685], ["Ga", 0.5, 0.0, 0.4685], ["Ga", 0.6667, 0.3333, 0.4685], ["Ga", 0.8333, 0.6667, 0.4685], ["Ga", 0.8333, 0.1667, 0.4685], ["N", 0.1667, 0.6667, 0.4554], ["N", 0.3333, 1.0, 0.4554], ["N", 0.1667, 0.1667, 0.4554], ["N", 0.3333, 0.5, 0.4554], ["N", 0.5, 0.8333, 0.4554], ["N", 0.5, 0.3333, 0.4554], ["N", 0.6667, 0.6667, 0.4554], ["N", 0.8333, 1.0, 0.4554], ["N", 0.6667, 0.1667, 0.4554], ["N", 0.8333, 0.5, 0.4554], ["N", 0.0, 0.8333, 0.4554], ["N", 1.0, 0.3333, 0.4554], ["Ga", 0.1667, 0.6667, 0.4153], ["Ga", 0.3333, 1.0, 0.4153], ["Ga", 0.1667, 0.1667, 0.4153], ["Ga", 0.3333, 0.5, 0.4153], ["Ga", 0.5, 0.8333, 0.4153], ["Ga", 0.5, 0.3333, 0.4153], ["Ga", 0.6667, 0.6667, 0.4153], ["Ga", 0.8333, 1.0, 0.4153], ["Ga", 0.6667, 0.1667, 0.4153], ["Ga", 0.8333, 0.5, 0.4153], ["Ga", 0.0, 0.8333, 0.4153], ["Ga", 1.0, 0.3333, 0.4153], ["N", 0.0, 0.5, 0.4022], ["N", 0.1667, 0.8333, 0.4022], ["N", 0.0, 0.0, 0.4022], ["N", 0.1667, 0.3333, 0.4022], ["N", 0.3333, 0.6667, 0.4022], ["N", 0.3333, 0.1667, 0.4022], ["N", 0.5, 0.5, 0.4022], ["N", 0.6667, 0.8333, 0.4022], ["N", 0.5, 0.0, 0.4022], ["N", 0.6667, 0.3333, 0.4022], ["N", 0.8333, 0.6667, 0.4022], ["N", 0.8333, 0.1667, 0.4022], ["Ga", 0.0, 0.5, 0.362], ["Ga", 0.1667, 0.8333, 0.362], ["Ga", 0.0, 0.0, 0.362], ["Ga", 0.1667, 0.3333, 0.362], ["Ga", 0.3333, 0.6667, 0.362], ["Ga", 0.3333, 0.1667, 0.362], ["Ga", 0.5, 0.5, 0.362], ["Ga", 0.6667, 0.8333, 0.362], ["Ga", 0.5, 0.0, 0.362], ["Ga", 0.6667, 0.3333, 0.362], ["Ga", 0.8333, 0.6667, 0.362], ["Ga", 0.8333, 0.1667, 0.362], ["N", 0.1667, 0.6667, 0.3489], ["N", 0.3333, 1.0, 0.3489], ["N", 0.1667, 0.1667, 0.3489], ["N", 0.3333, 0.5, 0.3489], ["N", 0.5, 0.8333, 0.3489], ["N", 0.5, 0.3333, 0.3489], ["N", 0.6667, 0.6667, 0.3489], ["N", 0.8333, 1.0, 0.3489], ["N", 0.6667, 0.1667, 0.3489], ["N", 0.8333, 0.5, 0.3489], ["N", 0.0, 0.8333, 0.3489], ["N", 1.0, 0.3333, 0.3489], ["H", 0.3333, 1.0, 0.328], ["H", 0.1667, 0.1667, 0.328], ["H", 0.3333, 0.5, 0.328], ["H", 0.5, 0.8333, 0.328], ["H", 0.6667, 0.6667, 0.328], ["H", 0.6667, 0.1667, 0.328], ["H", 0.8333, 0.5, 0.328], ["H", 0.0, 0.8333, 0.328], ["H", 1.0, 0.3333, 0.328], ["Ga", 0.0004, 0.5026, 0.0027], ["Ga", 0.1665, 0.8361, 0.9998], ["Ga", 0.9997, 0.9993, 0.0003], ["Ga", 0.1652, 0.3346, 0.0008], ["Ga", 0.3311, 0.668, 0.001], ["Ga", 0.3304, 0.1675, 0.0006], ["Ga", 0.497, 0.4984, 0.0024], ["Ga", 0.6701, 0.8289, 0.9993], ["Ga", 0.4994, 0.997, 0.9987], ["Ga", 0.6586, 0.3245, 0.9984], ["Ga", 0.835, 0.6647, 0.9984], ["Ga", 0.8324, 0.1654, 0.0018], ["N", 0.1655, 0.6709, 0.0142], ["N", 0.3349, 0.0019, 0.0129], ["N", 0.1637, 0.1675, 0.0138], ["N", 0.33, 0.5019, 0.014], ["N", 0.5047, 0.8327, 0.0124], ["N", 0.4983, 0.3307, 0.0134], ["N", 0.668, 0.6625, 0.0131], ["N", 0.8329, 0.9982, 0.0129], ["N", 0.6639, 0.1628, 0.0128], ["N", 0.826, 0.4935, 0.0121], ["N", 0.9984, 0.8314, 0.0131], ["N", 0.9989, 0.3336, 0.0142], ["Ga", 0.1669, 0.668, 0.0537], ["Ga", 0.3337, 0.0002, 0.0529], ["Ga", 0.1663, 0.1667, 0.0534], ["Ga", 0.3325, 0.5004, 0.0537], ["Ga", 0.5014, 0.8338, 0.0527], ["Ga", 0.5001, 0.3325, 0.0533], ["Ga", 0.6676, 0.6665, 0.0531], ["Ga", 0.8334, 0.9994, 0.0531], ["Ga", 0.6658, 0.1662, 0.0529], ["Ga", 0.8313, 0.4991, 0.0526], ["Ga", 0.9999, 0.8327, 0.053], ["Ga", 0.0003, 0.3334, 0.0538], ["N", 0.0, 0.5, 0.0663], ["N", 0.1667, 0.8333, 0.0663], ["N", 0.0, 0.0, 0.0663], ["N", 0.1667, 0.3333, 0.0663], ["N", 0.3333, 0.6667, 0.0663], ["N", 0.3333, 0.1667, 0.0663], ["N", 0.5, 0.5, 0.0663], ["N", 0.6667, 0.8333, 0.0663], ["N", 0.5, 0.0, 0.0663], ["N", 0.6667, 0.3333, 0.0663], ["N", 0.8333, 0.6667, 0.0663], ["N", 0.8333, 0.1667, 0.0663], ["Ga", 0.0, 0.5, 0.1064], ["Ga", 0.1667, 0.8333, 0.1064], ["Ga", 0.0, 0.0, 0.1064], ["Ga", 0.1667, 0.3333, 0.1064], ["Ga", 0.3333, 0.6667, 0.1064], ["Ga", 0.3333, 0.1667, 0.1064], ["Ga", 0.5, 0.5, 0.1064], ["Ga", 0.6667, 0.8333, 0.1064], ["Ga", 0.5, 0.0, 0.1064], ["Ga", 0.6667, 0.3333, 0.1064], ["Ga", 0.8333, 0.6667, 0.1064], ["Ga", 0.8333, 0.1667, 0.1064], ["N", 0.1667, 0.6667, 0.1196], ["N", 0.3333, 1.0, 0.1196], ["N", 0.1667, 0.1667, 0.1196], ["N", 0.3333, 0.5, 0.1196], ["N", 0.5, 0.8333, 0.1196], ["N", 0.5, 0.3333, 0.1196], ["N", 0.6667, 0.6667, 0.1196], ["N", 0.8333, 1.0, 0.1196], ["N", 0.6667, 0.1667, 0.1196], ["N", 0.8333, 0.5, 0.1196], ["N", 0.0, 0.8333, 0.1196], ["N", 1.0, 0.3333, 0.1196], ["Ga", 0.1667, 0.6667, 0.1597], ["Ga", 0.3333, 1.0, 0.1597], ["Ga", 0.1667, 0.1667, 0.1597], ["Ga", 0.3333, 0.5, 0.1597], ["Ga", 0.5, 0.8333, 0.1597], ["Ga", 0.5, 0.3333, 0.1597], ["Ga", 0.6667, 0.6667, 0.1597], ["Ga", 0.8333, 1.0, 0.1597], ["Ga", 0.6667, 0.1667, 0.1597], ["Ga", 0.8333, 0.5, 0.1597], ["Ga", 0.0, 0.8333, 0.1597], ["Ga", 1.0, 0.3333, 0.1597], ["N", 0.0, 0.5, 0.1728], ["N", 0.1667, 0.8333, 0.1728], ["N", 0.0, 0.0, 0.1728], ["N", 0.1667, 0.3333, 0.1728], ["N", 0.3333, 0.6667, 0.1728], ["N", 0.3333, 0.1667, 0.1728], ["N", 0.5, 0.5, 0.1728], ["N", 0.6667, 0.8333, 0.1728], ["N", 0.5, 0.0, 0.1728], ["N", 0.6667, 0.3333, 0.1728], ["N", 0.8333, 0.6667, 0.1728], ["N", 0.8333, 0.1667, 0.1728], ["Ga", 0.0, 0.5, 0.2129], ["Ga", 0.1667, 0.8333, 0.2129], ["Ga", 0.0, 0.0, 0.2129], ["Ga", 0.1667, 0.3333, 0.2129], ["Ga", 0.3333, 0.6667, 0.2129], ["Ga", 0.3333, 0.1667, 0.2129], ["Ga", 0.5, 0.5, 0.2129], ["Ga", 0.6667, 0.8333, 0.2129], ["Ga", 0.5, 0.0, 0.2129], ["Ga", 0.6667, 0.3333, 0.2129], ["Ga", 0.8333, 0.6667, 0.2129], ["Ga", 0.8333, 0.1667, 0.2129], ["N", 0.1667, 0.6667, 0.226], ["N", 0.3333, 1.0, 0.226], ["N", 0.1667, 0.1667, 0.226], ["N", 0.3333, 0.5, 0.226], ["N", 0.5, 0.8333, 0.226], ["N", 0.5, 0.3333, 0.226], ["N", 0.6667, 0.6667, 0.226], ["N", 0.8333, 1.0, 0.226], ["N", 0.6667, 0.1667, 0.226], ["N", 0.8333, 0.5, 0.226], ["N", 0.0, 0.8333, 0.226], ["N", 1.0, 0.3333, 0.226], ["H", 0.3333, 1.0, 0.2469], ["H", 0.1667, 0.1667, 0.2469], ["H", 0.3333, 0.5, 0.2469], ["H", 0.5, 0.8333, 0.2469], ["H", 0.6667, 0.6667, 0.2469], ["H", 0.6667, 0.1667, 0.2469], ["H", 0.8333, 0.5, 0.2469], ["H", 0.0, 0.8333, 0.2469], ["H", 1.0, 0.3333, 0.2469], ["O", 0.2981, 0.8156, 0.6624], ["Ti", 0.8844, 0.5337, 0.8467], ["O", 0.6648, 0.334, 0.6129], ["Ti", 0.0264, 0.3452, 0.6331], ["O", 0.1974, 0.3158, 0.8627], ["Nb", 0.3621, 0.0021, 0.6723], ["O", 0.5961, 0.8288, 0.8774], ["O", 0.5494, 0.0836, 0.6937], ["O", 0.8026, 0.3448, 0.8412], ["O", 0.6967, 0.4723, 0.8603], ["O", 0.9757, 0.6228, 0.6552], ["O", 0.9399, 0.6094, 0.813], ["Ti", 0.0276, 0.0994, 0.7319], ["O", 0.5523, 0.2302, 0.8145], ["O", 0.3233, 0.3083, 0.6565], ["O", 0.5897, 0.417, 0.7665], ["Ti", 0.6228, 0.2598, 0.8525], ["Ti", 0.6803, 0.1624, 0.6329], ["O", 0.3748, 0.7645, 0.9107], ["O", 0.2442, 0.0339, 0.6507], ["O", 0.6498, 0.0861, 0.9169], ["O", 0.1728, 0.7637, 0.7751], ["O", 0.4344, 0.2516, 0.8593], ["O", 0.1271, 0.4906, 0.6542], ["O", 0.4779, 0.4461, 0.8164], ["O", 0.3312, 0.4945, 0.9182], ["O", 0.0762, 0.0308, 0.8668], ["O", 0.0331, 0.2954, 0.9116], ["Nb", 0.9801, 0.336, 0.9448], ["O", 0.8712, 0.4015, 0.9253], ["O", 0.1483, 0.3131, 0.613], ["O", 0.5099, 0.1988, 0.6552], ["O", 0.7801, 0.3287, 0.6594], ["O", 0.317, 0.7049, 0.9649], ["O", 0.6162, 0.0905, 0.8623], ["Nb", 0.0583, 0.8644, 0.8785], ["O", 0.7525, 0.3891, 0.7155], ["O", 0.6297, 0.2924, 0.8954], ["O", 0.3435, 0.213, 0.6102], ["O", 0.5354, 0.033, 0.6135], ["O", 0.3381, 0.1739, 0.7634], ["Nb", 0.7, 0.0203, 0.8858], ["O", 0.191, 0.2204, 0.7154], ["O", 0.014, 0.8649, 0.9163], ["O", 0.0172, 0.9882, 0.9628], ["O", 0.8511, 0.1849, 0.9639], ["O", 0.1773, 0.1675, 0.917], ["Ti", 0.3307, 0.8368, 0.9433], ["O", 0.6708, 0.7982, 0.611], ["Ti", 0.686, 0.6783, 0.6324], ["Ti", 0.625, 0.4716, 0.8946], ["Ti", 0.6285, 0.266, 0.6897], ["O", 0.744, 0.8009, 0.6626], ["O", 0.1424, 0.7901, 0.6123], ["O", 0.8378, 0.2068, 0.6121], ["O", 0.7124, 0.8079, 0.9633], ["O", 0.0447, 0.9189, 0.7974], ["O", 0.4768, 0.3413, 0.921], ["Nb", 0.3329, 0.3577, 0.9396], ["O", 0.021, 0.9988, 0.6668], ["O", 0.7974, 0.5907, 0.9119], ["O", 0.816, 0.6499, 0.6137], ["O", 0.278, 0.9991, 0.705], ["Nb", 0.7171, 0.5128, 0.7366], ["O", 0.1012, 0.9984, 0.744], ["O", 0.2666, 0.2067, 0.81], ["O", 0.4788, 0.2746, 0.7094], ["O", 0.656, 0.4924, 0.6538], ["O", 0.1111, 0.6751, 0.9186], ["Nb", 0.1641, 0.6729, 0.6371], ["O", 0.2885, 0.6554, 0.613], ["Nb", 0.4636, 0.3009, 0.7939], ["O", 0.0404, 0.0257, 0.6111], ["O", 0.4829, 0.9826, 0.9609], ["Nb", 0.4753, 0.3423, 0.6362], ["Nb", 0.4507, 0.6538, 0.8927], ["O", 0.2151, 0.8433, 0.8715], ["Ti", 0.1486, 0.0916, 0.782], ["O", 0.6146, 0.6521, 0.9149], ["Nb", 0.7879, 0.7806, 0.9317], ["Ti", 0.1955, 0.6783, 0.8841], ["Ti", 0.1628, 0.0162, 0.9426], ["Nb", 0.0135, 0.7416, 0.7838], ["O", 0.0147, 0.5088, 0.9649], ["O", 0.6136, 0.274, 0.9613], ["O", 0.9158, 0.7255, 0.8611], ["Ti", 0.8233, 0.4945, 0.6391], ["O", 0.9812, 0.4867, 0.6134], ["O", 0.7221, 0.0515, 0.6567], ["O", 0.6605, 0.6035, 0.7173], ["O", 0.3567, 0.0391, 0.9228], ["O", 0.1895, 0.8718, 0.9617], ["O", 0.3089, 0.6138, 0.8678], ["Nb", 0.8437, 0.9934, 0.6714], ["Ti", 0.3118, 0.1587, 0.7243], ["O", 0.0428, 0.1616, 0.7676], ["O", 0.5174, 0.5114, 0.6138], ["Ti", 0.3773, 0.3615, 0.848], ["O", 0.8651, 0.0261, 0.7091], ["O", 0.154, 0.3437, 0.9624], ["Ti", 0.9355, 0.5818, 0.9346], ["O", 0.8827, 0.6526, 0.7546], ["O", 0.8096, 0.932, 0.9127], ["O", 0.9988, 0.1919, 0.6547], ["O", 0.0324, 0.5589, 0.868], ["O", 0.8845, 0.1214, 0.8721], ["Nb", 0.0716, 0.1853, 0.8855], ["O", 0.4843, 0.5068, 0.874], ["Nb", 0.1412, 0.1329, 0.6404], ["O", 0.4526, 0.4706, 0.9661], ["O", 0.2968, 0.1751, 0.9632], ["O", 0.8662, 0.668, 0.9607], ["Nb", 0.5431, 0.1781, 0.9281]]}, "structure_after_r2scan": {"lattice_angstrom": [[9.567, 5.524, 0.0], [-9.567, 5.524, 0.0], [0.0, 0.0, 48.802]], "sites_fractional": [["Ga", 0.9995, 0.4996, 0.5748], ["Ga", 0.1649, 0.8294, 0.5757], ["Ga", 0.0051, 0.003, 0.5743], ["Ga", 0.1691, 0.3325, 0.5745], ["Ga", 0.3302, 0.666, 0.5759], ["Ga", 0.3356, 0.1694, 0.5735], ["Ga", 0.5034, 0.5023, 0.5749], ["Ga", 0.6671, 0.8311, 0.5747], ["Ga", 0.5043, 0.0026, 0.5764], ["Ga", 0.6678, 0.3339, 0.5749], ["Ga", 0.8343, 0.6662, 0.5749], ["Ga", 0.8353, 0.1711, 0.5743], ["N", 0.1652, 0.6649, 0.5612], ["N", 0.3341, 0.9989, 0.5633], ["N", 0.1694, 0.1686, 0.5606], ["N", 0.3358, 0.5014, 0.5627], ["N", 0.4998, 0.8331, 0.563], ["N", 0.503, 0.3361, 0.5612], ["N", 0.6689, 0.6661, 0.561], ["N", 0.8351, 0.0019, 0.5629], ["N", 0.668, 0.1678, 0.5613], ["N", 0.8344, 0.5006, 0.5617], ["N", 0.0004, 0.8337, 0.5622], ["N", 0.0035, 0.3351, 0.5615], ["Ga", 0.1664, 0.6663, 0.5218], ["Ga", 0.3336, 0.9994, 0.5225], ["Ga", 0.1671, 0.1673, 0.5212], ["Ga", 0.3339, 0.5005, 0.5222], ["Ga", 0.4996, 0.8333, 0.5225], ["Ga", 0.501, 0.3343, 0.5216], ["Ga", 0.667, 0.6662, 0.5215], ["Ga", 0.8336, 0.0004, 0.5222], ["Ga", 0.6665, 0.1668, 0.5218], ["Ga", 0.8335, 0.5001, 0.5219], ["Ga", 0.0001, 0.833, 0.522], ["Ga", 0.0007, 0.334, 0.5217], ["N", 0.0, 0.5, 0.5086], ["N", 0.1667, 0.8333, 0.5086], ["N", 0.0, 0.0, 0.5086], ["N", 0.1667, 0.3333, 0.5086], ["N", 0.3333, 0.6667, 0.5086], ["N", 0.3333, 0.1667, 0.5086], ["N", 0.5, 0.5, 0.5086], ["N", 0.6667, 0.8333, 0.5086], ["N", 0.5, 0.0, 0.5086], ["N", 0.6667, 0.3333, 0.5086], ["N", 0.8333, 0.6667, 0.5086], ["N", 0.8333, 0.1667, 0.5086], ["Ga", 0.0, 0.5, 0.4685], ["Ga", 0.1667, 0.8333, 0.4685], ["Ga", 0.0, 0.0, 0.4685], ["Ga", 0.1667, 0.3333, 0.4685], ["Ga", 0.3333, 0.6667, 0.4685], ["Ga", 0.3333, 0.1667, 0.4685], ["Ga", 0.5, 0.5, 0.4685], ["Ga", 0.6667, 0.8333, 0.4685], ["Ga", 0.5, 0.0, 0.4685], ["Ga", 0.6667, 0.3333, 0.4685], ["Ga", 0.8333, 0.6667, 0.4685], ["Ga", 0.8333, 0.1667, 0.4685], ["N", 0.1667, 0.6667, 0.4554], ["N", 0.3333, 1.0, 0.4554], ["N", 0.1667, 0.1667, 0.4554], ["N", 0.3333, 0.5, 0.4554], ["N", 0.5, 0.8333, 0.4554], ["N", 0.5, 0.3333, 0.4554], ["N", 0.6667, 0.6667, 0.4554], ["N", 0.8333, 1.0, 0.4554], ["N", 0.6667, 0.1667, 0.4554], ["N", 0.8333, 0.5, 0.4554], ["N", 0.0, 0.8333, 0.4554], ["N", 1.0, 0.3333, 0.4554], ["Ga", 0.1667, 0.6667, 0.4153], ["Ga", 0.3333, 1.0, 0.4153], ["Ga", 0.1667, 0.1667, 0.4153], ["Ga", 0.3333, 0.5, 0.4153], ["Ga", 0.5, 0.8333, 0.4153], ["Ga", 0.5, 0.3333, 0.4153], ["Ga", 0.6667, 0.6667, 0.4153], ["Ga", 0.8333, 1.0, 0.4153], ["Ga", 0.6667, 0.1667, 0.4153], ["Ga", 0.8333, 0.5, 0.4153], ["Ga", 0.0, 0.8333, 0.4153], ["Ga", 1.0, 0.3333, 0.4153], ["N", 0.0, 0.5, 0.4022], ["N", 0.1667, 0.8333, 0.4022], ["N", 0.0, 0.0, 0.4022], ["N", 0.1667, 0.3333, 0.4022], ["N", 0.3333, 0.6667, 0.4022], ["N", 0.3333, 0.1667, 0.4022], ["N", 0.5, 0.5, 0.4022], ["N", 0.6667, 0.8333, 0.4022], ["N", 0.5, 0.0, 0.4022], ["N", 0.6667, 0.3333, 0.4022], ["N", 0.8333, 0.6667, 0.4022], ["N", 0.8333, 0.1667, 0.4022], ["Ga", 0.0, 0.5, 0.362], ["Ga", 0.1667, 0.8333, 0.362], ["Ga", 0.0, 0.0, 0.362], ["Ga", 0.1667, 0.3333, 0.362], ["Ga", 0.3333, 0.6667, 0.362], ["Ga", 0.3333, 0.1667, 0.362], ["Ga", 0.5, 0.5, 0.362], ["Ga", 0.6667, 0.8333, 0.362], ["Ga", 0.5, 0.0, 0.362], ["Ga", 0.6667, 0.3333, 0.362], ["Ga", 0.8333, 0.6667, 0.362], ["Ga", 0.8333, 0.1667, 0.362], ["N", 0.1667, 0.6667, 0.3489], ["N", 0.3333, 1.0, 0.3489], ["N", 0.1667, 0.1667, 0.3489], ["N", 0.3333, 0.5, 0.3489], ["N", 0.5, 0.8333, 0.3489], ["N", 0.5, 0.3333, 0.3489], ["N", 0.6667, 0.6667, 0.3489], ["N", 0.8333, 1.0, 0.3489], ["N", 0.6667, 0.1667, 0.3489], ["N", 0.8333, 0.5, 0.3489], ["N", 0.0, 0.8333, 0.3489], ["N", 1.0, 0.3333, 0.3489], ["H", 0.3333, 1.0, 0.328], ["H", 0.1667, 0.1667, 0.328], ["H", 0.3333, 0.5, 0.328], ["H", 0.5, 0.8333, 0.328], ["H", 0.6667, 0.6667, 0.328], ["H", 0.6667, 0.1667, 0.328], ["H", 0.8333, 0.5, 0.328], ["H", 0.0, 0.8333, 0.328], ["H", 1.0, 0.3333, 0.328], ["Ga", 0.0004, 0.5029, 0.0025], ["Ga", 0.1665, 0.8368, 0.9997], ["Ga", 0.9998, 0.9994, 0.0003], ["Ga", 0.1653, 0.3352, 0.0006], ["Ga", 0.3313, 0.6689, 0.0008], ["Ga", 0.3302, 0.1676, 0.0004], ["Ga", 0.4969, 0.4985, 0.0019], ["Ga", 0.6698, 0.829, 0.999], ["Ga", 0.4988, 0.9977, 0.998], ["Ga", 0.6585, 0.3246, 0.9979], ["Ga", 0.8352, 0.6651, 0.9983], ["Ga", 0.8323, 0.166, 0.0013], ["N", 0.1657, 0.6713, 0.0141], ["N", 0.335, 0.0024, 0.0128], ["N", 0.164, 0.1681, 0.0136], ["N", 0.3304, 0.5024, 0.0137], ["N", 0.5046, 0.8338, 0.0121], ["N", 0.4984, 0.3312, 0.0132], ["N", 0.6679, 0.6628, 0.0129], ["N", 0.8328, 0.9988, 0.0126], ["N", 0.6638, 0.163, 0.0125], ["N", 0.8262, 0.4939, 0.012], ["N", 0.9985, 0.8318, 0.0132], ["N", 0.999, 0.334, 0.014], ["Ga", 0.1669, 0.6681, 0.0536], ["Ga", 0.3339, 0.0003, 0.0528], ["Ga", 0.1663, 0.1669, 0.0533], ["Ga", 0.3325, 0.5004, 0.0535], ["Ga", 0.5014, 0.8342, 0.0525], ["Ga", 0.5001, 0.3326, 0.0531], ["Ga", 0.6675, 0.6665, 0.0529], ["Ga", 0.8333, 0.9996, 0.053], ["Ga", 0.6656, 0.1661, 0.0527], ["Ga", 0.8311, 0.499, 0.0526], ["Ga", 0.9999, 0.8327, 0.053], ["Ga", 0.0002, 0.3333, 0.0536], ["N", 0.0, 0.5, 0.0663], ["N", 0.1667, 0.8333, 0.0663], ["N", 0.0, 0.0, 0.0663], ["N", 0.1667, 0.3333, 0.0663], ["N", 0.3333, 0.6667, 0.0663], ["N", 0.3333, 0.1667, 0.0663], ["N", 0.5, 0.5, 0.0663], ["N", 0.6667, 0.8333, 0.0663], ["N", 0.5, 0.0, 0.0663], ["N", 0.6667, 0.3333, 0.0663], ["N", 0.8333, 0.6667, 0.0663], ["N", 0.8333, 0.1667, 0.0663], ["Ga", 0.0, 0.5, 0.1064], ["Ga", 0.1667, 0.8333, 0.1064], ["Ga", 0.0, 0.0, 0.1064], ["Ga", 0.1667, 0.3333, 0.1064], ["Ga", 0.3333, 0.6667, 0.1064], ["Ga", 0.3333, 0.1667, 0.1064], ["Ga", 0.5, 0.5, 0.1064], ["Ga", 0.6667, 0.8333, 0.1064], ["Ga", 0.5, 0.0, 0.1064], ["Ga", 0.6667, 0.3333, 0.1064], ["Ga", 0.8333, 0.6667, 0.1064], ["Ga", 0.8333, 0.1667, 0.1064], ["N", 0.1667, 0.6667, 0.1196], ["N", 0.3333, 1.0, 0.1196], ["N", 0.1667, 0.1667, 0.1196], ["N", 0.3333, 0.5, 0.1196], ["N", 0.5, 0.8333, 0.1196], ["N", 0.5, 0.3333, 0.1196], ["N", 0.6667, 0.6667, 0.1196], ["N", 0.8333, 1.0, 0.1196], ["N", 0.6667, 0.1667, 0.1196], ["N", 0.8333, 0.5, 0.1196], ["N", 0.0, 0.8333, 0.1196], ["N", 1.0, 0.3333, 0.1196], ["Ga", 0.1667, 0.6667, 0.1597], ["Ga", 0.3333, 1.0, 0.1597], ["Ga", 0.1667, 0.1667, 0.1597], ["Ga", 0.3333, 0.5, 0.1597], ["Ga", 0.5, 0.8333, 0.1597], ["Ga", 0.5, 0.3333, 0.1597], ["Ga", 0.6667, 0.6667, 0.1597], ["Ga", 0.8333, 1.0, 0.1597], ["Ga", 0.6667, 0.1667, 0.1597], ["Ga", 0.8333, 0.5, 0.1597], ["Ga", 0.0, 0.8333, 0.1597], ["Ga", 1.0, 0.3333, 0.1597], ["N", 0.0, 0.5, 0.1728], ["N", 0.1667, 0.8333, 0.1728], ["N", 0.0, 0.0, 0.1728], ["N", 0.1667, 0.3333, 0.1728], ["N", 0.3333, 0.6667, 0.1728], ["N", 0.3333, 0.1667, 0.1728], ["N", 0.5, 0.5, 0.1728], ["N", 0.6667, 0.8333, 0.1728], ["N", 0.5, 0.0, 0.1728], ["N", 0.6667, 0.3333, 0.1728], ["N", 0.8333, 0.6667, 0.1728], ["N", 0.8333, 0.1667, 0.1728], ["Ga", 0.0, 0.5, 0.2129], ["Ga", 0.1667, 0.8333, 0.2129], ["Ga", 0.0, 0.0, 0.2129], ["Ga", 0.1667, 0.3333, 0.2129], ["Ga", 0.3333, 0.6667, 0.2129], ["Ga", 0.3333, 0.1667, 0.2129], ["Ga", 0.5, 0.5, 0.2129], ["Ga", 0.6667, 0.8333, 0.2129], ["Ga", 0.5, 0.0, 0.2129], ["Ga", 0.6667, 0.3333, 0.2129], ["Ga", 0.8333, 0.6667, 0.2129], ["Ga", 0.8333, 0.1667, 0.2129], ["N", 0.1667, 0.6667, 0.226], ["N", 0.3333, 1.0, 0.226], ["N", 0.1667, 0.1667, 0.226], ["N", 0.3333, 0.5, 0.226], ["N", 0.5, 0.8333, 0.226], ["N", 0.5, 0.3333, 0.226], ["N", 0.6667, 0.6667, 0.226], ["N", 0.8333, 1.0, 0.226], ["N", 0.6667, 0.1667, 0.226], ["N", 0.8333, 0.5, 0.226], ["N", 0.0, 0.8333, 0.226], ["N", 1.0, 0.3333, 0.226], ["H", 0.3333, 1.0, 0.2469], ["H", 0.1667, 0.1667, 0.2469], ["H", 0.3333, 0.5, 0.2469], ["H", 0.5, 0.8333, 0.2469], ["H", 0.6667, 0.6667, 0.2469], ["H", 0.6667, 0.1667, 0.2469], ["H", 0.8333, 0.5, 0.2469], ["H", 0.0, 0.8333, 0.2469], ["H", 1.0, 0.3333, 0.2469], ["O", 0.308, 0.8169, 0.6617], ["Ti", 0.8898, 0.5322, 0.8484], ["O", 0.6653, 0.3347, 0.6127], ["Ti", 0.0302, 0.3419, 0.6336], ["O", 0.1998, 0.3118, 0.8618], ["Nb", 0.3721, 0.0017, 0.6727], ["O", 0.5962, 0.8237, 0.877], ["O", 0.562, 0.0825, 0.6934], ["O", 0.8124, 0.3431, 0.8435], ["O", 0.7005, 0.4692, 0.861], ["O", 0.9823, 0.6228, 0.6551], ["O", 0.9512, 0.6054, 0.8145], ["Ti", 0.0437, 0.0992, 0.7331], ["O", 0.5661, 0.2274, 0.8155], ["O", 0.3325, 0.3068, 0.656], ["O", 0.6167, 0.4144, 0.7674], ["Ti", 0.6318, 0.2568, 0.854], ["Ti", 0.6877, 0.1549, 0.634], ["O", 0.3761, 0.7596, 0.9107], ["O", 0.2549, 0.0346, 0.6512], ["O", 0.6479, 0.0797, 0.917], ["O", 0.1911, 0.7524, 0.7778], ["O", 0.4389, 0.2475, 0.8594], ["O", 0.1323, 0.4909, 0.6538], ["O", 0.4995, 0.4474, 0.817], ["O", 0.3279, 0.4867, 0.9167], ["O", 0.0808, 0.0292, 0.867], ["O", 0.0331, 0.2913, 0.9114], ["Nb", 0.9829, 0.3375, 0.9444], ["O", 0.8831, 0.4088, 0.9235], ["O", 0.1523, 0.3154, 0.6126], ["O", 0.5199, 0.1952, 0.6549], ["O", 0.7891, 0.3275, 0.6586], ["O", 0.3171, 0.7027, 0.9646], ["O", 0.6218, 0.0861, 0.8626], ["Nb", 0.0596, 0.8617, 0.8787], ["O", 0.7687, 0.3829, 0.7155], ["O", 0.63, 0.2862, 0.896], ["O", 0.3472, 0.2103, 0.6104], ["O", 0.5454, 0.0307, 0.6133], ["O", 0.3552, 0.1784, 0.7644], ["Nb", 0.7024, 0.0135, 0.8863], ["O", 0.2058, 0.2206, 0.716], ["O", 0.0133, 0.8621, 0.9166], ["O", 0.0161, 0.9885, 0.9628], ["O", 0.851, 0.188, 0.9633], ["O", 0.1775, 0.1646, 0.9171], ["Ti", 0.3253, 0.8304, 0.9426], ["O", 0.6751, 0.7962, 0.6111], ["Ti", 0.6929, 0.6781, 0.6324], ["Ti", 0.6244, 0.4676, 0.8949], ["Ti", 0.6396, 0.265, 0.6899], ["O", 0.758, 0.8017, 0.6624], ["O", 0.1476, 0.7902, 0.6124], ["O", 0.8436, 0.2068, 0.612], ["O", 0.7073, 0.8052, 0.9629], ["O", 0.0724, 0.92, 0.7979], ["O", 0.4753, 0.3387, 0.9205], ["Nb", 0.3318, 0.3542, 0.9393], ["O", 0.0328, 0.9979, 0.6665], ["O", 0.7984, 0.5885, 0.9122], ["O", 0.8214, 0.6492, 0.6134], ["O", 0.2892, 0.9975, 0.7057], ["Nb", 0.7448, 0.5113, 0.7376], ["O", 0.1201, 0.9998, 0.7446], ["O", 0.2853, 0.2143, 0.8112], ["O", 0.4894, 0.2717, 0.7086], ["O", 0.6635, 0.4919, 0.6537], ["O", 0.1211, 0.6851, 0.9196], ["Nb", 0.1716, 0.6738, 0.637], ["O", 0.2932, 0.6549, 0.6126], ["Nb", 0.4865, 0.3047, 0.7945], ["O", 0.0487, 0.0276, 0.611], ["O", 0.4789, 0.9839, 0.9601], ["Nb", 0.4874, 0.3416, 0.636], ["Nb", 0.4516, 0.6453, 0.8914], ["O", 0.2186, 0.8442, 0.8712], ["Ti", 0.168, 0.0936, 0.783], ["O", 0.6142, 0.6486, 0.9144], ["Nb", 0.7857, 0.7762, 0.932], ["Ti", 0.204, 0.683, 0.8845], ["Ti", 0.1602, 0.0134, 0.9427], ["Nb", 0.0338, 0.7375, 0.7855], ["O", 0.0134, 0.5092, 0.9648], ["O", 0.6176, 0.2755, 0.9607], ["O", 0.9169, 0.727, 0.8607], ["Ti", 0.8325, 0.4948, 0.6386], ["O", 0.9853, 0.487, 0.6132], ["O", 0.734, 0.0482, 0.6567], ["O", 0.6834, 0.5965, 0.7179], ["O", 0.3531, 0.0347, 0.9219], ["O", 0.187, 0.87, 0.9617], ["O", 0.3107, 0.6158, 0.8668], ["Nb", 0.8591, 0.9929, 0.672], ["Ti", 0.3248, 0.1573, 0.7251], ["O", 0.0596, 0.1603, 0.7688], ["O", 0.5244, 0.5083, 0.6134], ["Ti", 0.3782, 0.3499, 0.8462], ["O", 0.8833, 0.0265, 0.7098], ["O", 0.1547, 0.3435, 0.9622], ["Ti", 0.9409, 0.586, 0.9345], ["O", 0.9106, 0.6524, 0.7551], ["O", 0.8081, 0.9272, 0.9126], ["O", 0.0096, 0.191, 0.6549], ["O", 0.034, 0.5606, 0.8707], ["O", 0.8865, 0.1148, 0.872], ["Nb", 0.0741, 0.1845, 0.8851], ["O", 0.4852, 0.5027, 0.8733], ["Nb", 0.1543, 0.1347, 0.64], ["O", 0.4522, 0.4691, 0.9656], ["O", 0.2982, 0.1732, 0.963], ["O", 0.8649, 0.6682, 0.9606], ["Nb", 0.5399, 0.1689, 0.9287]]}, "definitions": "The barrier for holes is the channel's valence edge less the insulator's, and that for electrons is the insulator's conduction edge less the channel's. By our own rule, the glass's valence edge passes over one filled level for every 20 anions, which in oxides usually puts it 0.2 to 0.7 eV under the highest, and with nitrogen can put it further. Its conduction edge passes over up to as many empty levels that are spread over fewer than ten atoms.", "run_times": ["r²SCAN and HSE06 on the channel's crystal (4 atoms): 11 s on 16 vCPUs (Intel Xeon).", "melt, quench and vibrations of the glass with PET-MAD, 6 runs (104 atoms): 1,582 to 1,771 s each on 4 vCPUs (AMD EPYC).", "r²SCAN relaxation of the glass in the DFT code, 6 runs (104 atoms): 267 to 966 s each on 16 vCPUs (AMD EPYC, Intel Xeon).", "levels of the glass in the DFT code, once with HSE06 and twice with dielectric-dependent PBE0, 6 runs (104 atoms): 393 to 732 s each on 16 vCPUs (AMD EPYC, Intel Xeon).", "melt and quench of the insulator on the channel with PET-MAD, 10 runs (281 atoms): 869 to 2,009 s each on 16 vCPUs (AMD EPYC, Intel Xeon).", "r²SCAN relaxation of the stack in the DFT code, 10 runs (371 atoms): 467 to 696 s each on 16 vCPUs (AMD EPYC, Intel Xeon)."]}